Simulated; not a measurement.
{"formula": "SrMoO3", "space_group": "P-1", "property": "Bader charges", "method": {"name": "r²SCAN+U (U = 2.7 eV on Mo), with Bader's analysis of the density", "program": "our DFT code", "known_error": "In our tests on over 100 crystals, our DFT code's and VASP's mean charges of an element differed by 0.01 e in the median, and by about 0.3 e at most, in perchlorates, where our DFT code's match a calculation with all the electrons."}, "notes": ["A Bader charge is not an oxidation state: in a salt it's usually smaller, and in an alloy it also counts how the atoms share the space.", "Our own script averages the atoms' charges, and gives any maximum of the density on a bond between two like atoms of a non-metal or metalloid to those atoms.", "The remaining notes are on the crystal's structure and ground state.", "The gap in r²SCAN+U may be too narrow, but a U on Mo or W can also open a gap in a crystal that is really a metal.", "r²SCAN+U can choose the wrong magnetic order, or give one to a crystal that really has none.", "With a U, an order of the d orbitals can distort a crystal far more than it really does."], "values": {"mean_charges_e": {"Sr": 1.63, "Mo": 2.33, "O": -1.32}, "mean_basin_volumes_Å3": {"Sr": 15.9, "Mo": 10.2, "O": 12.7}}, "structure": {"cell": {"a": 5.613, "b": 5.619, "c": 5.651, "alpha": 119.44, "beta": 91.23, "gamma": 118.53}, "sites": [["Sr", "2i", 0.2481, 0.4991, 0.7471], ["Mo", "1a", 0, 0, 0], ["Mo", "1f", 0.5, 0, 0.5], ["O", "2i", 0.2064, 0.9775, 0.271], ["O", "2i", 0.2263, 0.4911, 0.2843], ["O", "2i", 0.3131, 0.0542, 0.8034]], "relaxed_in": "r²SCAN+U (U = 2.7 eV on Mo)", "starting_structure": "a calculated one from the Alexandria database"}, "ground_state": {"method": "r²SCAN+U", "program": "our DFT code", "energy_above_hull_meV_per_atom": 0, "magnetic_order": "antiferromagnetic"}, "notes_on_the_results": {"notes": ["The remaining notes are on the crystal's structure and ground state.", "The crystal's relaxation began in space group C2/m with 10 atoms in the primitive cell, and didn't keep that symmetry."]}, "run_times": {"this_property": ["Our DFT code, r²SCAN+U single point with Bader charges (20 atoms, 150 k-points, spin-polarised): 53 s on 16 vCPUs (AMD EPYC)."]}}